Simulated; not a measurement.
{"formula": "La2OSe2", "space_group": "Pnma", "property": "effective masses", "method": {"name": "r²SCAN+rVV10 without spin–orbit coupling or phonons, as the bare bands' conductivity masses, averaged over each edge's carriers at 300 K", "program": "The DFT code and BoltzTraP2 26.3.1", "known_error": "In our tests against HSE06 with spin–orbit coupling, r²SCAN's mean masses were 8% off for the electrons of 12 semiconductors and 13% off for the holes of nine, which were mostly too light."}, "notes": ["A carrier's mass is the harmonic mean over directions.", "The distance to the next band is the least at one k-point, among the states within 0.1 eV of the edge.", "The remaining notes are on the crystal's structure and ground state.", "The gap in r²SCAN+rVV10 is typically 20 to 30% too narrow, by our tests."], "caution": "The crystal's structure or ground state is in some doubt; see the notes after the results.", "values": {"electron_mass_mₑ": 0.65, "electron_masses_by_direction_mₑ": {"along b": 0.44, "along c": 0.61, "along a": 1.4}, "electron_density_of_states_mass_mₑ": 0.69, "effective_density_of_conduction_states_at_300_K_per_cm3": 1.4e+19, "conduction_bottom_at": "Γ", "distance_to_the_next_conduction_band_eV": 0.0, "hole_mass_mₑ": 0.98, "hole_masses_by_direction_mₑ": {"along c": 0.62, "along a": 0.96, "along b": 2.5}, "hole_density_of_states_mass_mₑ": 1.1, "effective_density_of_valence_states_at_300_K_per_cm3": 2.8e+19, "valence_top_at": "Γ", "distance_to_the_next_valence_band_eV": 0.06}, "structure": {"cell": {"a": 16.381, "b": 4.173, "c": 7.355}, "sites": [["La", "4c", 0.0367, 0.25, 0.2003], ["La", "4c", 0.1686, 0.25, 0.7588], ["O", "4c", 0.0329, 0.25, 0.8697], ["Se", "4c", 0.3265, 0.25, 0.5463], ["Se", "4c", 0.3953, 0.25, 0.008]], "relaxed_in": "r²SCAN+rVV10", "starting_structure": "a calculated one from the Alexandria database"}, "ground_state": {"method": "r²SCAN+rVV10", "program": "dft", "energy_above_hull_meV_per_atom": 5, "magnetic_order": "none"}, "notes_on_the_results": {"notes": ["The remaining notes are on the crystal's structure and ground state.", "Another structure of this formula, one from the Materials Project in space group P2_1/c, lies 5 meV per atom below the crystal."]}, "run_times": {"this_property": ["r²SCAN+rVV10 single point with band energies, 6 runs (20 atoms, 16 k-points): from 15 s (bands at 32 k-points) to 66 s (bands at 320 k-points) on 16 vCPUs (AMD EPYC), summing to 3.9 min.", "BoltzTraP2, band interpolation and Boltzmann transport (20 atoms, 8 bands, 343 irreducible k-points): 7 s on 4 vCPUs (Intel Xeon).", "Together these used 63 vCPU-minutes."]}}